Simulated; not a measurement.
{"formula": "TlNiSbS3", "space_group": "P2_1/m", "property": "band gap", "method": {"name": "HSE06, without phonons or spin–orbit coupling, but for the values that name the coupling", "program": "dft", "known_error": "In our tests on 44 magnetic insulators of 3d metals, HSE06 missed the measured gap, mostly an edge of absorption, by 0.7 eV on average, and was usually too wide."}, "notes": ["Whether the gap is direct is judged in the zone of the magnetic cell, which is twice as large as the crystal's primitive cell and folds its bands.", "HSE06 can open a false gap in a magnetic chalcogenide, pnictide or intermetallic compound of V, Cr, Fe, Co or Ni that is really a metal, or make a real gap far too wide: in one of our tests three times the measured one.", "That is with the moments along c, and is only an estimate, since a magnet's band edges may be other states in the two methods.", "The remaining notes are on the crystal's structure and ground state.", "r²SCAN's large moments can open a gap in a chalcogenide or pnictide of Fe, Co or Ni that is really a metal, as FeSe is, though a real gap may also be over twice as wide.", "r²SCAN+rVV10 can choose the wrong magnetic order, or give one to a crystal that really has none."], "caution": "The crystal's structure or ground state is in some doubt; see the notes after the results.", "values": {"band_gap_eV": 0.77, "gap_type": "indirect", "least_direct_gap_eV": 0.84, "band_gap_with_spin_orbit_eV": 0.77}, "structure": {"cell": {"a": 8.72, "b": 3.874, "c": 8.924, "beta": 96.18}, "sites": [["Tl", "2e", 0.167, 0.25, 0.1215], ["Ni", "2e", 0.5556, 0.25, 0.0871], ["Sb", "2e", 0.1777, 0.25, 0.6158], ["S", "2e", 0.5343, 0.25, 0.8344], ["S", "2e", 0.8055, 0.25, 0.1807], ["S", "2e", 0.8968, 0.25, 0.6178]], "relaxed_in": "r²SCAN+rVV10", "starting_structure": "a calculated one from the Alexandria database"}, "ground_state": {"method": "r²SCAN+rVV10", "program": "dft", "energy_above_hull_meV_per_atom": 99, "band_gap_eV": 0.12, "band_gap_with_spin_orbit_eV": 0.12, "magnetic_order": "antiferromagnetic"}, "notes_on_the_results": {"notes": ["Spin–orbit coupling doesn't change the gap in r²SCAN+rVV10 on this structure, and so is taken not to change HSE06's.", "The coupling changes the ground state's gap by at most a third, and on average narrows its direct gaps by under a third of the least one, so the bands are taken not to be inverted by it.", "The remaining notes are on the crystal's structure and ground state.", "In its magnetic order, a distortion strains the crystal by up to 0.5% and shifts atoms by up to 0.02 Å, which is averaged out in the structure that is given."]}, "run_times": {"this_property": ["HSE06 single point with band energies, 3 runs (24 atoms, 18 k-points, bands at 7 k-points, spin-polarised): 95 s to 2.1 min each on 32 vCPUs (Intel Xeon), summing to 5.5 min.", "PBEsol+U single point, 2 runs (24 atoms, 4 k-points, spin-polarised): 15 to 20 s each on 4 vCPUs (Intel Xeon).", "PBEsol+U search for the lowest filling of the orbitals (24 atoms, 4 k-points, spin-polarised, light settings): 3.9 min on 4 vCPUs (Intel Xeon).", "Together these used 3.2 vCPU-hours."]}}